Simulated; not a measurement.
{"formula": "Rb8Co3O8", "space_group": "C2/m", "property": "refractive index and optical absorption", "method": {"name": "r²SCAN+U by independent particles, moved to HSE06's gap, without excitons, local fields, phonons or spin–orbit coupling", "program": "dft", "known_error": "We have no test on magnets, and in our tests on 54 other crystals with direct gaps over 1.2 eV, it missed the refractive index measured below the gap by 3% on average."}, "notes": ["In a magnet one shift for all transitions is crude, and those within an ion's own shell, which colour many such crystals, are missing.", "The onsets share the error of HSE06's gap. In our tests on 44 magnetic insulators of 3d metals, HSE06 missed the measured gap, mostly an edge of absorption, by 0.7 eV on average, and was usually too wide.", "The remaining notes are on the crystal's structure and ground state.", "In our tests on oxides, the gap in r²SCAN with a U missed measured ones by 0.5 eV on average, and was about as often too wide as too narrow.", "r²SCAN+U can choose the wrong magnetic order, or give one to a crystal that really has none."], "caution": "The crystal's structure or ground state is in some doubt; see the notes after the results.", "values": {"refractive_index_at_long_wavelengths": 1.7, "electronic_permittivity": 2.89, "refractive_index_at_589_nm": 1.75, "refractive_index_at_589_nm_by_polarisation": {"along b": 1.63, "at 33° from a": 1.76, "at 16° from c": 1.84}, "birefringence_at_long_wavelengths": 0.17, "birefringence_at_589_nm": 0.204, "abbe_number": 20, "onset_of_direct_absorption_at_1_per_μm_eV": 3.51, "onset_above_band_gap_eV": 0.43, "onset_of_direct_absorption_at_10_per_μm_eV": 4.53, "direct_absorption_at_589_nm_per_μm": 0, "efficiency_of_an_ideal_solar_cell_0.5_μm_thick_by_direct_absorption_percent": 1.0}, "structure": {"cell": {"a": 20.187, "b": 5.692, "c": 8.159, "beta": 107.56}, "sites": [["Rb", "4i", 0.1065, 0, 0.4496], ["Rb", "4i", 0.1708, 0, 0.963], ["Rb", "4i", 0.3037, 0, 0.7081], ["Rb", "4i", 0.472, 0, 0.2593], ["Co", "2a", 0, 0, 0], ["Co", "4i", 0.3124, 0, 0.3029], ["O", "4i", 0.0197, 0, 0.81], ["O", "4i", 0.2285, 0, 0.3292], ["O", "4i", 0.322, 0, 0.095], ["O", "4i", 0.388, 0, 0.4846]], "relaxed_in": "r²SCAN+U (U = 2.3 eV on Co)", "starting_structure": "a calculated one from the Alexandria database"}, "ground_state": {"method": "r²SCAN+U", "program": "dft", "energy_above_hull_meV_per_atom": 6, "magnetic_order": "ferromagnetic", "kind_of_order_is_decided_in_this_method": false}, "notes_on_the_results": {"notes": ["Every transition is moved up by 1.07 eV, which makes the least direct gap 3.40 eV, as in HSE06. The band gap in HSE06 is 3.08 eV, and without a phonon or the flip of a spin nothing is absorbed between the two.", "The transition across r²SCAN+U's least direct gap, at Γ, is weak: its Kane energy 2|p|²/m is 0.37 eV, as a mean over polarisations. That is summed over the 2 transitions within about 0.03 eV of the lowest. The first transition at that point whose mean Kane energy is 1 eV or more lies 1.58 eV higher.", "Some polarisation reaches 1 per μm at 3.45 eV, and at 4.13 eV all of them do, a spread of 0.68 eV. The first polarisation lies at 32° from c and the last along b, 90° apart.", "Up to 10 eV, the mean ε₂, smoothed by 0.1 eV, has peaks of 4.1 at 5.3 eV and 2.5 at 7.5 eV.", "Sunlight (AM1.5G) offers 1.5 mA/cm² above the band gap of 3.08 eV, of which a film 500 nm thick on a mirror, with no reflection at its front, absorbs 0.4 by direct transitions. With only the radiative loss of a perfect absorber with that gap, a film's efficiency would be 1.0%.", "The remaining notes are on the crystal's structure and ground state.", "The magnetic order is undecided, since the lowest states are too close to rank with confidence."]}, "run_times": {"this_property": ["HSE06 single point with band energies (19 atoms, 20 k-points, bands at 5 k-points, spin-polarised): 44 s on 16 vCPUs (AMD EPYC).", "r²SCAN+U single point with independent-particle optics (19 atoms, 120 k-points, 189 bands, k·p interpolation between the k-points, spin-polarised): 3.0 min on 16 vCPUs (Intel Xeon).", "r²SCAN+U single point with independent-particle optics (19 atoms, 120 k-points, 1 k-point for the optics, 48 empty bands, spin-polarised): 96 s on 16 vCPUs (Intel Xeon).", "Together these used 86 vCPU-minutes."]}}